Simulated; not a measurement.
{"formula": "Nb4MnPt5", "space_group": "P4/mmm", "property": "magnetic ground state among collinear orders", "method": {"name": "r²SCAN", "program": "dft", "known_error": "On metals of V to Ni other than oxides and halides in our tests, it told rightly whether a magnet has a net moment or is an antiferromagnet in 82 of 96, made strong magnets' net moments 14% too large on average, and gave moments to 13 of 22 that have no magnetic order. Its competing phases and elements may have used any of our builds. Put on one zero, their energies agreed within 0.13 meV per atom in nine of ten, but about one magnetic run in fifty ended in another state."}, "notes": ["The moments are spins alone, and a site's is that within a sphere whose radius is about 0.4 of its atom's shortest bond.", "A label such as Nb1 counts that element's sites, in the structure's order.", "The values with spin–orbit coupling rest on a further run, with no atom moved and the spins started along c. All the others leave it out.", "Plain r²SCAN's moments in the antiferromagnetic metals that we tested were about right where the measured ones are large, but 1 to 2 μB too high where those are about 2 μB or less. Plain r²SCAN also gives moments, small or large, to many metals that have no magnetic order."], "caution": "Some of these results are doubtful; see the notes after them.", "structure": {"cell": {"a": 2.812, "c": 20.078}, "sites": [["Nb", "2g", 0, 0, 0.1938], ["Nb", "2g", 0, 0, 0.398], ["Mn", "1a", 0, 0, 0], ["Pt", "1d", 0.5, 0.5, 0.5], ["Pt", "2h", 0.5, 0.5, 0.0937], ["Pt", "2h", 0.5, 0.5, 0.2954]], "relaxed_in": "r²SCAN", "starting_structure": "a calculated one from the Alexandria database"}, "values": {"magnetic_order": "antiferromagnetic", "kind_of_order_is_decided_in_this_method": true, "net_moment_μB_per_formula_unit": 0.0, "site_moments_μB": {"Nb1": [0.09, -0.09], "Mn": [4.05, -4.05]}, "with_spin_orbit": {"sizes_of_spin_moments_μB": {"Mn": 4.04}}, "without_it_on_the_same_k_points": {"sizes_of_spin_moments_μB": {"Mn": 4.05}}, "list_of_orders": [{"order": "the ground state's order (spins opposed in all of the Mn–Mn pairs at 2.82 Å, none at 3.99 Å and none at 20.02 Å)", "energy_meV_per_magnetic_atom": -175}, {"order": "spins opposed in all of the Mn–Mn pairs at 2.82 Å, none at 3.99 Å and all at 20.02 Å", "energy_meV_per_magnetic_atom": -166}, {"order": "spins opposed in half of the Mn–Mn pairs at 2.82 Å, all at 3.99 Å and none at 20.02 Å", "energy_meV_per_magnetic_atom": -59}, {"order": "spins opposed in half of the Mn–Mn pairs at 2.82 Å, half at 3.99 Å and none at 20.02 Å", "energy_meV_per_magnetic_atom": -58}, {"order": "parallel spins", "energy_meV_per_magnetic_atom": 0}]}, "ground_state": {"method": "r²SCAN", "program": "dft", "energy_above_hull_meV_per_atom": 3}, "notes_on_the_results": {"notes": ["By their coarse meshes of k-points, the list's energies can be several meV off.", "Spins are opposed in all of the Mn–Mn pairs at 2.81 Å and in none at 3.98 Å. The spins form alternating (110) layers, 2.0 Å apart.", "This is the lowest state found from eight collinear starts. The list's distances and energies, per Mn, are from rougher runs with fewer k-points, on the structure relaxed from parallel spins. With the two compared states relaxed and with the full k-points, this state lies 187 meV per Mn below parallel spins. The list leaves out further states, from −55 up."]}}